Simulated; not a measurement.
{"formula": "PtTiSe4", "space_group": "P2/m", "property": "effective masses", "method": {"name": "r²SCAN+rVV10 without spin–orbit coupling or phonons, as the bare bands' conductivity masses, averaged over each edge's carriers at 300 K", "program": "The DFT code and BoltzTraP2 26.3.1", "known_error": "Our tests don't cover masses that fail their checks, or that are from a gap under 0.1 eV."}, "caution": "Some of these results are doubtful; see the notes after them.", "structure": {"cell": {"a": 6.111, "b": 3.64, "c": 5.97, "beta": 91.2}, "sites": [["Pt", "1a", 0, 0, 0], ["Ti", "1e", 0.5, 0.5, 0], ["Se", "2m", 0.3298, 0, 0.7473], ["Se", "2n", 0.1617, 0.5, 0.2431]], "relaxed_in": "r²SCAN+rVV10", "starting_structure": "a calculated one from the Alexandria database"}, "values": {"electron_mass_mₑ": null, "hole_mass_mₑ": null}, "ground_state": {"method": "r²SCAN+rVV10", "program": "dft", "energy_above_hull_meV_per_atom": 77, "magnetic_order": "none"}, "notes_on_the_results": {"notes": ["Carrier masses, by BoltzTraP2 on the DFT code's bands in r²SCAN+rVV10 without spin–orbit coupling, whose gap is 0.10 eV. They are averaged over the carriers in all of a band edge's valleys at 300 K, with one relaxation time. Below, k is in the reciprocal axes of the conventional cell. The figures in these notes are only a guide, and aren't given as values.", "Electrons, whose edge lies at a point near k = (0.22, 0.24, 0.15): 0.27 mₑ normal to the bc plane, 0.72 along b and 1.95 along c, with a harmonic mean of 0.53. Within the layers the mass runs from 0.27 mₑ along a to 0.72 along b, with a harmonic mean of 0.39. Their density-of-states mass, with all bands and valleys, is 1.75 mₑ. At the edge's own wavevector, the next band lies 0.96 eV higher. Among the states within 0.1 eV of the edge, that vertical distance falls to about 0.27 eV.", "Holes, whose edge lies at Γ: 0.25 mₑ along a, 0.36 along b and 2.25 normal to the ab plane, with a harmonic mean of 0.41. Within the layers the mass runs from 0.25 mₑ along a to 0.36 along b, with a harmonic mean of 0.29. Their density-of-states mass, with all bands and valleys, is 0.48 mₑ. At the edge's own wavevector, the next band lies 0.20 eV lower. Among the states within 0.1 eV of the edge, that vertical distance falls to about 0.13 eV.", "With a gap under 0.1 eV the masses are unsure, since a slight error in the levels could close it, or change a light mass greatly.", "The remaining notes are on the crystal's structure and ground state.", "In r²SCAN+rVV10, a gap as narrow as this crystal's is often half the real one, or less.", "Spin–orbit coupling takes the ground state's density of states at the Fermi level from 0.00 to 0.04 per eV per atom."]}, "run_times": {"this_property": ["r²SCAN+rVV10 single point with band energies, 2 runs (6 atoms, 160 k-points): 9 s (bands at 1 k-point) and 32 s (bands at 117 k-points) on 4 vCPUs (Intel Xeon).", "r²SCAN+rVV10 single point with band energies, 4 runs (6 atoms, 160 k-points): from 5 s (bands at 251 k-points) to 9 s (bands at 320 k-points) on 16 vCPUs, summing to 28 s.", "BoltzTraP2, band interpolation and Boltzmann transport (6 atoms, 5 bands, 623 irreducible k-points): 11 s on 4 vCPUs (AMD EPYC).", "Together these used 11 vCPU-minutes."]}}